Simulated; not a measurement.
{"formula": "NbV2Au2", "space_group": "I4/mmm", "property": "orbital make-up of the electronic states", "method": {"name": "r²SCAN, with Löwdin's projections of the states", "program": "our DFT code", "known_error": "In our tests on 61 crystals, our DFT code and VASP agreed within 0.05 eV on a centre and 1 point on a share nine times in ten, but another choice of orbitals often changes a share by 10 to 60% of itself, and typically moves a centre by 0.1 eV, or by 0.3 for an early metal's d and 0.7 for a metal's p."}, "notes": ["Our DFT code projects the states on free atoms' orbitals, made orthogonal by Löwdin's method, and our own script averages over energy, so counts and shares are approximate.", "A shell's centre is the mean energy of the middle 80% of its filled states, over all its element's atoms, and its marks are the means around their 10% and 90% points. Its count includes its share of the bonds, so a formally empty shell has one too.", "Energies are from the Fermi level, and states are counted down to −12 eV, or −17 for Nb 4d and V 3d. A shell may have gaps between its marks, so its centre is a mean and needn't be a level. Weight in a distant band can pull a mark far out, and the centre too.", "Densities of states are of both spins, and are converged to about 5%, except beside narrow peaks and in dips. Those at the Fermi level are averaged over about 0.1 eV, so beside a steep edge they take in its tail.", "The rest of the states lies in shells that aren't named, such as most elements' outer s, or in no orbital, as between the atoms. Most metals' empty p shells aren't projected on, so their neighbours' counts and shares take in part of that weight.", "These states are calculated without spin–orbit coupling, which would split Au 5d.", "The remaining notes are on the crystal's structure and ground state.", "r²SCAN can give a metal moments that are too large, or that the real one lacks, and can choose the wrong order.", "r²SCAN's large moments on V made several metals' volumes over 5% too large in our tests."], "structure": {"cell": {"a": 3.284, "c": 15.122}, "sites": [["Nb", "2a", 0, 0, 0], ["V", "4e", 0, 0, 0.4028], ["Au", "4e", 0, 0, 0.1952]], "relaxed_in": "r²SCAN", "starting_structure": "a calculated one from the Open Quantum Materials Database"}, "values": {"filled_shells": {"Nb 4d": {"electrons_per_atom": 4.4, "centre_eV": -2.26, "lower_mark_eV": -4.4, "upper_mark_eV": -0.8}, "V 3d": {"electrons_per_atom": 3.8, "centre_eV": -1.87, "lower_mark_eV": -4.5, "upper_mark_eV": -0.5}, "Au 5d": {"electrons_per_atom": 9.6, "centre_eV": -5.02, "lower_mark_eV": -6.5, "upper_mark_eV": -3.1}}, "states_at_the_fermi_level_per_eV_per_atom": 0.58, "mean_states_per_eV_per_atom_in_ranges_from_the_fermi_level": {"−1.5 to 0 eV": 0.74, "−0.3 to 0 eV": 0.58, "0 to 0.3 eV": 0.61, "0 to 1.5 eV": 1.07}, "shares_at_the_fermi_level_percent": {"V 3d": 50, "Nb 4d": 25, "Au 5d": 6, "the rest": 20}, "states_at_the_fermi_level_per_eV_per_atom_of_its_element": {"Nb 4d": 0.71, "V 3d": 0.72, "Au 5d": 0.085}}, "ground_state": {"method": "r²SCAN", "program": "our DFT code", "energy_above_hull_meV_per_atom": 24, "magnetic_order": "antiferromagnetic"}, "notes_on_the_results": {"notes": ["Within 1.5 eV of the Fermi level the density of states, per eV and atom and averaged over about 0.1 eV, is highest (1.75) at +1.10 eV. It stays above half of that from +0.58 to +1.43 eV. Within 1.5 eV of the Fermi level it is lowest (0.46) at −0.55 eV."]}, "run_times": {"this_property": ["Our DFT code, r²SCAN single point with density of states (10 atoms, 8×8×8 k-mesh, 3,150-point k-mesh for the density of states, spin-polarised): 70 s on 16 vCPUs (AMD EPYC)."]}}